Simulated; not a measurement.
{"formula": "Mo6Co6C", "space_group": "Fd-3m", "property": "relaxed structure and formation energy", "method": {"name": "r²SCAN", "program": "dft", "known_error": "On magnetic metals in our tests, it missed measured formation enthalpies by 0.08 eV per atom and volumes by 2% on average. Its competing phases and elements may have used one too. Put on one zero, their energies agreed within 0.13 meV per atom in nine of ten, but about one magnetic run in fifty ended in another state."}, "notes": ["A learned potential took the relaxation's first steps, and DFT finished it. No distortion of lower symmetry was looked for, except any that an order of spins or orbitals brings, so the crystal may be unstable against one.", "The hull is built from a list of measured and predicted phases of these elements, in the same method. Most of those were relaxed by a learned potential and then loosely by DFT, which in a few left the potential's cell as it was.", "In our tests the cohesive energies of 22 transition metals missed by 0.4 eV per atom on average, and a compound carries its elements' errors in proportion.", "The states at the Fermi level are averaged over about 0.1 eV.", "A label such as Co1 counts that element's sites, in the structure's order.", "Our list of phases has no other structure of this formula, so none was compared.", "r²SCAN puts the magnetic metals Cr, Fe and Co too low in energy beside many of their compounds, so one that has been made can seem unstable, most of all where that element is among its competing phases. In our tests, the formation energies of CoSb, Co₂P, Zr₂Co, HfCo₂, FeGe, FeSi and Cr₃Si lay about 0.1 to 0.2 eV per atom above measured ones, but those of Pt's alloys with Cr or Fe (CrPt₃, FePt, FePt₃ and Fe₃Pt) lay about as far below.", "r²SCAN can give a metal moments that are too large, or that the real one lacks, and can choose the wrong order."], "structure": {"origin_choice": 2, "cell": {"a": 10.887}, "sites": [["Mo", "48f", 0.429, 0.125, 0.125], ["Co", "16c", 0, 0, 0], ["Co", "32e", 0.2051, 0.2051, 0.2051], ["C", "8b", 0.375, 0.375, 0.375]], "relaxed_in": "r²SCAN", "before_relaxation": {"source": "a calculated one from the Materials Project", "space_group": "Fd-3m", "origin_choice": 2, "cell": {"a": 10.865}, "sites": [["Mo", "48f", 0.4269, 0.125, 0.125], ["Co", "16c", 0, 0, 0], ["Co", "32e", 0.2076, 0.2076, 0.2076], ["C", "8b", 0.375, 0.375, 0.375]]}}, "values": {"formation_energy_eV_per_atom": 0.002, "energy_above_hull_meV_per_atom": 33, "cohesive_energy_eV_per_atom": 5.36, "band_gap_eV": 0.0, "states_at_fermi_level_per_eV_per_atom": 0.7, "unenhanced_sommerfeld_coefficient_mJ_per_K2_per_mol_of_atoms": 1.65, "density_g_per_cm3": 9.69, "volume_Å3_per_atom": 12.41, "magnetic_order": "ferromagnetic", "kind_of_order_is_decided_in_this_method": true, "net_moment_μB_per_formula_unit": 9.52, "dimensions_of_bonding": 3, "is_polar": false, "nearest_neighbours_Å": {"Mo–C": 2.13, "Co–Co": 2.34}, "neighbours": {"Mo": "1 C at 2.13 Å, 6 Co (2 at 2.63, 2 at 2.73 and 2 at 2.74 Å) and 8 Mo (4 at 2.85 and 4 at 3.02 Å)", "Co1": "6 Co at 2.34 Å and 6 Mo at 2.74 Å [icosahedron]", "Co2": "6 Co (3 at 2.34 and 3 at 2.47 Å) and 6 Mo (3 at 2.63 and 3 at 2.73 Å) [icosahedron]", "C": "6 Mo at 2.13 Å [CMo₆ octahedron]"}, "lowest_mixture_of_other_formulas": [{"formula": "Co", "share_of_atoms": 0.462}, {"formula": "Mo", "share_of_atoms": 0.308}, {"formula": "Mo2C", "space_group": "Pbcn", "share_of_atoms": 0.231, "formation_energy_eV_per_atom": -0.132, "structure_is_from": "the Materials Project"}], "energy_above_that_mixture_meV_per_atom": 33}, "notes_on_the_results": {"notes": ["The formation energy is relative to bcc Mo, ferromagnetic fcc Co (lower in r²SCAN than its usual form) and graphite.", "The relaxed crystal is itself among the listed phases, one from the Materials Project, and the Materials Project or the COD lists a sample in its space group."]}, "run_times": {"relaxation_and_ground_state": ["r²SCAN single point, 4 runs (26 atoms): from 13 s (3×3×3 k-mesh, spin-polarised) to 51 s (5×5×5 k-mesh, spin-polarised, light settings) on 4 vCPUs (AMD EPYC), summing to 1.7 min.", "r²SCAN single point, 9 runs (spin-polarised): from 16 s (26 atoms, 6×6×6 k-mesh, light settings) to 2.2 min (52 atoms, 108 k-points, light settings) on 16 vCPUs (AMD EPYC), summing to 9.5 min.", "r²SCAN relaxation, 4 runs (26 atoms, 5×5×5 k-mesh, spin-polarised): from 23 s (5 steps) to 2.4 min (6 steps) on 16 vCPUs (AMD EPYC), summing to 4.9 min.", "r²SCAN single point, with its SCF unconverged (26 atoms, 5×5×5 k-mesh, spin-polarised, light settings): 5.0 min on 4 vCPUs (AMD EPYC).", "r²SCAN single point, 2 runs (26 atoms, 5×5×5 k-mesh, spin-polarised, light settings): 2.1 to 5.7 min each on 16 vCPUs (AMD EPYC).", "r²SCAN single point with band energies (26 atoms, 7×7×7 k-mesh, bands at 47 k-points, spin-polarised): 31 s on 16 vCPUs (AMD EPYC).", "Together these used 6.5 vCPU-hours."]}}